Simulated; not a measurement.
{"formula": "CaCoAuP", "space_group": "P4/nmm", "property": "electric field gradients and quadrupole couplings", "method": {"name": "r²SCAN", "program": "dft", "known_error": "These runs use the DFT code's usual PAW data, as the ground state did."}, "notes": ["The gradients are for atoms at rest. Vzz is the tensor's principal value of largest size. A coupling is the size of eQVzz/h, for the isotope's tabulated quadrupole moment Q (Stone, IAEA, INDC(NDS)-0833, 2021).", "Spin–orbit coupling is left out, which can move the gradients at and beside Au. In our tests it moved some heavy elements' by next to nothing, and Bi's in Bi₂Se₃ by over half.", "The gradients are those of the magnetic state, whose order, uneven filling of the orbitals or slight distortion can give a site a gradient or an asymmetry that the structure's symmetry forbids. Where it makes a site's atoms differ, the largest is given. An NQR line leaves out the hyperfine field of that order, which would split it.", "The remaining notes are on the crystal's structure and ground state.", "r²SCAN puts the magnetic metals Cr, Fe and Co too low in energy beside many of their compounds, so one that has been made can seem unstable, most of all where that element is among its competing phases.", "r²SCAN can give a metal moments that are too large, or that the real one lacks, and can choose the wrong order."], "caution": "Some of these results are doubtful; see the notes after them.", "values": {"sites": {"Ca": {"Vzz_1e21_V_per_m2": -2.1, "asymmetry": 0.0, "isotope": "43Ca", "quadrupole_coupling_size_MHz": 2.07, "highest_NQR_line_MHz": 0.443}, "Co": {"Vzz_1e21_V_per_m2": -1.83, "asymmetry": 0.0, "isotope": "59Co", "quadrupole_coupling_size_MHz": 18.6, "highest_NQR_line_MHz": 3.98}, "Au": {"Vzz_1e21_V_per_m2": 42.3, "asymmetry": 0.0, "Vzz_axis": "along c", "isotope": "197Au", "quadrupole_coupling_size_MHz": 560, "highest_NQR_line_MHz": 280}, "P": {"Vzz_1e21_V_per_m2": 0.25, "asymmetry": 0.0}}}, "structure": {"origin_choice": 2, "cell": {"a": 3.813, "c": 9.95}, "sites": [["Ca", "2c", 0.25, 0.25, 0.2503], ["Co", "2a", 0.75, 0.25, 0], ["Au", "2b", 0.75, 0.25, 0.5], ["P", "2c", 0.25, 0.25, 0.8867]], "relaxed_in": "r²SCAN", "starting_structure": "a calculated one from the Alexandria database"}, "ground_state": {"method": "r²SCAN", "program": "dft", "energy_above_hull_meV_per_atom": 48, "magnetic_order": "antiferromagnetic", "kind_of_order_is_decided_in_this_method": false}, "notes_on_the_results": {"notes": ["By Löwdin's projections in the DFT code, Au's d orbitals hold 9.70 electrons, and dxy + dx²−y² − (dxz + dyz)/2 − dz² is −0.02, with z along the axis of Vzz. These counts move charge from anions to cations, so they compare only between sites with like neighbours, and to about 0.03 electron. A positive imbalance makes Vzz more positive, but uneven p orbitals, which aren't counted, often outweigh it.", "The gradient at Au is less sure than the known error says. Those of linear gold(I) were 11 to 38% too small, and those of square-planar gold(III) up to 1.9 mm/s off, most of all where the measured one is near zero.", "At Ca, Co and P, a coarser mesh of k-points may change the gradient by up to a quarter, or by 0.04 × 10²¹ V/m² where it is small.", "The remaining notes are on the crystal's structure and ground state.", "The magnetic order is undecided, since the lowest states are too close to rank with confidence."]}, "run_times": {"this_property": ["r²SCAN single point with electric field gradients (16 atoms, 676 k-points, spin-polarised): 2.0 min on 16 vCPUs (Intel Xeon).", "r²SCAN single point with electric field gradients on a coarser k-mesh as a check (16 atoms, 324 k-points, spin-polarised): 4.2 min on 4 vCPUs (Intel Xeon).", "r²SCAN single point (16 atoms, 392 k-points, spin-polarised): 43 s on 16 vCPUs (AMD EPYC).", "Together these used 60 vCPU-minutes."]}}